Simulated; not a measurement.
{"formula": "Mg31NiO32", "space_group": "Pm-3m", "property": "band gap", "method": {"name": "HSE06, without phonons or spin–orbit coupling", "program": "dft", "known_error": "In our tests on 44 magnetic insulators of 3d metals, HSE06 missed the measured gap, mostly an edge of absorption, by 0.7 eV on average, and was usually too wide."}, "notes": ["Whether the gap is direct is left open, since the calculated cell is nearly 32 copies of a smaller one, whose bands it folds together.", "Excitations within a partly filled d shell can absorb light far below this gap.", "The remaining notes are on the crystal's structure and ground state.", "r²SCAN+U can choose the wrong magnetic order, or give one to a crystal that really has none."], "caution": "The crystal's structure or ground state is in some doubt; see the notes after the results.", "structure": {"cell": {"a": 8.407}, "sites": [["Mg", "1a", 0, 0, 0], ["Mg", "3c", 0, 0.5, 0.5], ["Mg", "3d", 0.5, 0, 0], ["Mg", "12i", 0, 0.2501, 0.2501], ["Mg", "12j", 0.5, 0.2505, 0.2505], ["Ni", "1b", 0.5, 0.5, 0.5], ["O", "6e", 0.25, 0, 0], ["O", "6f", 0.2488, 0.5, 0.5], ["O", "8g", 0.2502, 0.2502, 0.2502], ["O", "12h", 0.2502, 0.5, 0]], "relaxed_in": "r²SCAN+U (U = 2.4 eV on Ni)", "starting_structure": "a guess, made by putting other elements into another crystal's structure, and relaxing or resizing it with learned potentials"}, "values": {"band_gap_eV": 5.72, "gap_type": null, "least_direct_gap_eV": null, "sizes_of_the_largest_moments_within_atomic_spheres_μB": {"Ni": 1.71}}, "ground_state": {"method": "r²SCAN+U", "program": "dft", "energy_above_hull_meV_per_atom": 1, "band_gap_eV": 4.41, "magnetic_order": "ferromagnetic", "kind_of_order_is_decided_in_this_method": false}, "notes_on_the_results": {"notes": ["The remaining notes are on the crystal's structure and ground state.", "The magnetic order is undecided, since the lowest states are too close to rank with confidence. The spins lie 8.4 Å or more apart and hardly couple, so they would be paramagnetic at all but the lowest temperatures."]}, "run_times": {"this_property": ["HSE06 single point (64 atoms, 2×2×2 k-mesh, spin-polarised): 50 s on 16 vCPUs (AMD EPYC)."]}}